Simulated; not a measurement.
{"formula": "Sr2TiMoO6", "space_group": "C2/m", "property": "altermagnetism and spin splitting", "method": {"name": "r²SCAN+U (U = 1.4 eV on Ti and 2.7 eV on Mo)", "program": "dft", "known_error": "Its classing of a given order agreed with a second analysis for all 137 antiferromagnets in our tests, so it is as sure as the calculated order and structure."}, "notes": ["The remaining notes are on the crystal's structure and ground state.", "The crystal's structure is within 0.1 Å of space group I4/m.", "The gap in r²SCAN+U may be too narrow, but a U on Mo or W can also open a gap in a crystal that is really a metal.", "r²SCAN+U can choose the wrong magnetic order, or give one to a crystal that really has none.", "With a U, an order of the d orbitals can distort a crystal far more than it really does."], "caution": "The crystal's structure or ground state is in some doubt; see the notes after the results.", "values": {"is_altermagnet": false, "largest_spin_moment_within_a_sphere_μB": 1.02}, "structure": {"cell": {"a": 7.855, "b": 7.92, "c": 5.582, "beta": 134.39}, "sites": [["Sr", "4g", 0, 0.2508, 0], ["Ti", "2c", 0, 0, 0.5], ["Mo", "2d", 0, 0.5, 0.5], ["O", "4h", 0, 0.2482, 0.5], ["O", "4i", 0.2149, 0, 0.4334], ["O", "4i", 0.2739, 0, 0.9834]], "relaxed_in": "r²SCAN+U (U = 1.4 eV on Ti and 2.7 eV on Mo)", "starting_structure": "a calculated one from the Materials Project"}, "ground_state": {"method": "r²SCAN+U", "program": "dft", "energy_above_hull_meV_per_atom": 8, "magnetic_order": "antiferromagnetic"}, "notes_on_the_results": {"notes": ["In the calculated order, spins are opposed in 1/3 of the Mo–Mo pairs at 5.58 Å and in all at 5.62 Å. The real crystal's pattern can be another.", "It isn't an altermagnet, since a translation takes one spin's atoms to the other's, which makes the two spins' bands the same at every k-point. None of the orders that were searched is one.", "The remaining notes are on the crystal's structure and ground state.", "The crystal's relaxation began in space group I4/m with 10 atoms in the primitive cell, and didn't keep that symmetry."]}}